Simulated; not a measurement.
{"formula": "Ge4SeS3", "space_group": "P-1", "property": "refractive index and optical absorption", "method": {"name": "r²SCAN+rVV10 by independent particles, moved to HSE06's gap, without excitons, local fields, phonons or spin–orbit coupling", "program": "dft", "known_error": "In our tests on 54 crystals with direct gaps over 1.2 eV, it missed the refractive index measured below the gap by 3% on average, while Abbe numbers were about a quarter too high, and absorption near the edge was often only half the measured."}, "notes": ["Local fields would lower the index and the absorption most for light polarised perpendicular to its layers. In our tests on four layered semiconductors, that index less the one within the layers was 0.2 to 0.6 too high, so a large birefringence may be half the real one, and a small one many times too small or of the wrong sign.", "The onsets share the error of HSE06's gap. In our tests on 150 semiconductors to which it gave 1 to 4 eV, HSE06 missed the measured gap by 0.3 eV on average, and was up to about 1 eV too narrow in ionic ones.", "The remaining notes are on the crystal's structure and ground state.", "The gap in r²SCAN+rVV10 is typically 20 to 30% too narrow, by our tests."], "caution": "Some of these results are doubtful; see the notes after them.", "values": {"refractive_index_at_long_wavelengths": 3.31, "electronic_permittivity": 10.9, "refractive_index_at_589_nm": 3.98, "refractive_index_at_589_nm_by_polarisation": {"at 50° from a": 3.9, "at 43° from b": 3.98, "at 29° from c": 4.06}, "birefringence_at_long_wavelengths": 0.055, "birefringence_at_589_nm": 0.159, "abbe_number": null, "onset_of_direct_absorption_at_1_per_μm_eV": 2.06, "onset_above_band_gap_eV": 0.44, "onset_of_direct_absorption_at_10_per_μm_eV": 2.39, "direct_absorption_at_589_nm_per_μm": 1.1, "efficiency_of_an_ideal_solar_cell_0.5_μm_thick_by_direct_absorption_percent": 20.6}, "structure": {"cell": {"a": 5.772, "b": 5.772, "c": 11.264, "alpha": 101.97, "beta": 101.65, "gamma": 101.43}, "sites": [["Ge", "2i", 0.114, 0.2517, 0.117], ["Ge", "2i", 0.2436, 0.624, 0.6295], ["Ge", "2i", 0.2426, 0.8628, 0.3712], ["Ge", "2i", 0.3783, 0.2492, 0.8776], ["Se", "2i", 0.2989, 0.2984, 0.3498], ["S", "2i", 0.194, 0.2135, 0.6569], ["S", "2i", 0.2077, 0.6945, 0.1495], ["S", "2i", 0.2967, 0.8087, 0.8512]], "relaxed_in": "r²SCAN+rVV10", "starting_structure": "an ordered model of a disordered alloy, made by putting other elements into a structure from the Materials Project or the Crystallography Open Database and relaxing it with the learned potential PET-OMat"}, "ground_state": {"method": "r²SCAN+rVV10", "program": "dft", "energy_above_hull_meV_per_atom": 27, "magnetic_order": "none"}, "notes_on_the_results": {"notes": ["Every transition is moved up by 0.39 eV, which makes the least direct gap 1.63 eV, as in HSE06. That is also its band gap.", "The transition across r²SCAN+rVV10's least direct gap, at Γ, is weak: its Kane energy 2|p|²/m is 0.25 eV, as a mean over polarisations. The first transition at that point whose mean Kane energy is 1 eV or more lies 0.97 eV higher.", "Direct absorption that is under 1 per μm, but can still matter in a thick piece, begins at the least direct gap of 1.63 eV.", "Some polarisation reaches 1 per μm at 1.70 eV, and at 2.36 eV all of them do, a spread of 0.66 eV. The first polarisation lies at 47° from c and the last at 50° from b, 89° apart.", "Up to 9 eV, the mean ε₂, smoothed, has a peak of 18 at 4.8 eV.", "Light of 589 nm lies above the direct gap, so the index there is the real part of a complex one, which we haven't tested and which can change fast with the wavelength. The mean index rises by 0.6159 from 656 to 486 nm, for an Abbe number of 4.9, which doesn't count, since the crystal absorbs at or near those wavelengths.", "Sunlight (AM1.5G) offers 24.6 mA/cm² above the band gap of 1.63 eV, of which a film 500 nm thick on a mirror, with no reflection at its front, absorbs 16.9. With only the radiative loss of a perfect absorber with that gap, a film's efficiency would be 20.6%."]}, "run_times": {"this_property": ["HSE06 single point with band energies (16 atoms, 60 k-points, bands at 6 k-points): 42 s on 32 vCPUs (AMD EPYC).", "r²SCAN+rVV10 single point with independent-particle optics, 2 runs (16 atoms, 60 k-points): 14 s (1 k-point for the optics, 24 empty bands) and 6.7 min (66 empty bands) on 16 vCPUs (AMD EPYC).", "Together these used 2.2 vCPU-hours."]}}